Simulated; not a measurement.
{"formula": "Ba3Lu2O6", "space_group": "I4/mmm", "property": "Raman spectrum", "method": {"name": "harmonic modes at Γ, from force constants, Born charges and Raman tensors by perturbation theory in r²SCAN, with Placzek's formula for a powder's areas at 532 nm and 300 K, off resonance", "program": "The DFT code, with our own scripts for the modes, their symmetries and their areas", "known_error": "In our tests on 40 insulators, half of 110 measured Raman lines were met within 1.4%, and nine in ten within 7%; the line of largest area was the one that is measured strongest in 8 of 10 crystals (whose spectra we took from memory), and no efficiency was set against a measured one."}, "notes": ["Strongest means of largest area. Widths aren't calculated, and a narrow line may stand taller.", "Only a few kinds of bond are examined in naming a mode's motion, so it may also stretch others.", "Wavevectors q are in the reciprocal axes of the conventional cell.", "The remaining notes are on the crystal's structure and ground state.", "The gap in r²SCAN is typically 20 to 30% too narrow, by our tests."], "caution": "Some of these results are doubtful; see the notes after them.", "values": {"lines_allowed_by_symmetry": 10, "strongest_line_cm-1": 54, "strongest_line_percent_of_area": 31, "strongest_line_efficiency_1e-9_per_cm_per_sr": 100, "total_efficiency_1e-9_per_cm_per_sr": 330, "lines": [{"frequency_cm-1": 54, "symmetry": "Eg", "area_percent_of_strongest": 100, "kinetic_energy_and_motion": "Ba 65%, Lu 31%"}, {"frequency_cm-1": 86, "symmetry": "Eg", "area_percent_of_strongest": "<1", "kinetic_energy_and_motion": "Lu 46%, O 27%, Ba 26%"}, {"frequency_cm-1": 111, "symmetry": "A1g", "area_percent_of_strongest": 21, "kinetic_energy_and_motion": "Lu 90%"}, {"frequency_cm-1": 136, "symmetry": "A1g", "area_percent_of_strongest": 19, "kinetic_energy_and_motion": "Ba 100%"}, {"frequency_cm-1": 184, "symmetry": "Eg", "area_percent_of_strongest": 26, "kinetic_energy_and_motion": "O 81%"}, {"frequency_cm-1": 226, "symmetry": "B1g", "area_percent_of_strongest": "<1", "kinetic_energy_and_motion": "O 100%"}, {"frequency_cm-1": 253, "symmetry": "Eg", "area_percent_of_strongest": 4, "kinetic_energy_and_motion": "O 91%"}, {"frequency_cm-1": 373, "symmetry": "A1g", "area_percent_of_strongest": 80, "kinetic_energy_and_motion": "O 96%"}, {"frequency_cm-1": 470, "symmetry": "Eg", "area_percent_of_strongest": 21, "kinetic_energy_and_motion": "O 97%; stretches Lu–O"}, {"frequency_cm-1": 578, "symmetry": "A1g", "area_percent_of_strongest": 49, "kinetic_energy_and_motion": "O 94%; stretches Lu–O"}], "optical_modes_by_where_symmetry_allows_them": {"Raman": "4A1g + B1g + 5Eg", "infrared": "4A2u + 5Eu", "neither Raman nor infrared": "B2u"}, "mean_electronic_permittivity": 3.92}, "structure": {"cell": {"a": 4.296, "c": 21.443}, "sites": [["Ba", "2a", 0, 0, 0], ["Ba", "4e", 0, 0, 0.1825], ["Lu", "4e", 0, 0, 0.3982], ["O", "4e", 0, 0, 0.3021], ["O", "8g", 0, 0.5, 0.0838]], "relaxed_in": "r²SCAN", "starting_structure": "a calculated one, made by putting other elements into a structure from the Materials Project or the Crystallography Open Database and relaxing it with the learned potential PET-OMat"}, "ground_state": {"method": "r²SCAN", "program": "dft", "energy_above_hull_meV_per_atom": 16, "magnetic_order": "none"}, "notes_on_the_results": {"notes": ["The line at 373 cm⁻¹ is 80% as strong as the strongest, so the calculation's error could make them change places.", "For the three strongest lines, the sites with at least 15% of the kinetic energy are: Ba2 (65%) and Lu (31%) in the Eg line at 54 cm⁻¹; O2 (92%) in the A1g line at 373 cm⁻¹; O1 (91%) in the A1g line at 578 cm⁻¹. An element's sites are numbered in the structure's order.", "With a least direct gap of only 2.88 eV in r²SCAN, the Raman strengths are rough, and in our test a gap of 1.2 eV gave ZnO the wrong strongest line. They grow fast as a gap narrows, so any error in the gap shows in them, and a laser of 2.33 eV that is near the real gap, or above it, gives other strengths, by resonance.", "Its harmonic spectrum, by frozen waves, has a mode of 32i cm⁻¹ at q = (1/2, 1/2, 0), so the crystal may distort at 0 K, and all of this is for the undistorted structure."]}, "run_times": {"this_property": ["r²SCAN DFPT Γ-point phonons, permittivity and Born charges with their ground state (11 atoms, 100 k-points, further k-points of its own for the field's response): 1.7 min on 4 vCPUs (Intel Xeon Platinum 8488C).", "r²SCAN DFPT Raman tensors and χ⁽²⁾ with their ground state (11 atoms, 64 k-points, further k-points of its own for the field's response): 4 s on one H100 GPU.", "Together these used 6.8 vCPU-minutes and 4 s of an H100."]}}